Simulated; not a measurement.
{"formula": "C5H5CuN4", "space_group": "Pca2_1", "property": "relaxed structure and formation energy", "method": {"name": "r²SCAN+rVV10", "program": "dft", "known_error": "On molecular and organic crystals with hydrogen in our tests, none with a Hubbard U, it put 14 formation energies 0.1 eV per atom below their measured enthalpies, and made volumes 5% too small, on average. Its competing phases and elements may have used any of our builds. Put on one zero, their energies agreed within 0.13 meV per atom in nine of ten, but about one magnetic run in fifty ended in another state."}, "notes": ["The hull is built from a list of measured and predicted phases of these elements, in the same method. Most of those were relaxed by a learned potential and then loosely by DFT, which in a few left the potential's cell as it was.", "In our tests the cohesive energies of 22 transition metals missed by 0.4 eV per atom on average, and a compound carries its elements' errors in proportion.", "The formation energy leaves out zero-point energy, which matters with so much hydrogen, and in our tests those of compounds rich in N–H bonds lay 0.06 to 0.19 eV per atom below their measured enthalpies.", "An organic compound can lie far above the hull and still keep, since its bonds change only over high barriers.", "The groups are judged by their atoms' distances, and leave out bonds to metals.", "A label such as C1 counts that element's sites, in the structure's order.", "The formation energy is relative to fcc Cu, graphite, N₂ molecules and H₂ molecules.", "Our list of phases has no other structure of this formula, so none was compared.", "The gap in r²SCAN+rVV10 is typically 20 to 30% too narrow, by our tests."], "caution": "Some of these results are doubtful; see the notes after them.", "structure": {"cell": {"a": 11.292, "b": 6.812, "c": 7.896}, "sites": [["Cu", "4a", 0.0115, 0.2145, 0], ["C", "4a", -0.0002, 0.9804, 0.3361], ["C", "4a", 0.1308, 0.4155, 0.5503], ["C", "4a", 0.166, 0.5608, 0.9319], ["C", "4a", 0.2307, 0.6675, 0.4233], ["C", "4a", 0.2361, 0.3033, 0.556], ["N", "4a", 0.0034, 0.0989, 0.2284], ["N", "4a", 0.1281, 0.5946, 0.4855], ["N", "4a", 0.1609, 0.3795, 0.9986], ["N", "4a", 0.2358, 0.1198, 0.6168], ["H", "4a", 0.0498, 0.3554, 0.6032], ["H", "4a", 0.0843, 0.622, 0.883], ["H", "4a", 0.1605, 0.0613, 0.6644], ["H", "4a", 0.1855, 0.054, 0.139], ["H", "4a", 0.2285, 0.814, 0.3707]], "relaxed_in": "r²SCAN+rVV10", "before_relaxation": {"source": "a measured one from the Crystallography Open Database", "space_group": "Pca2_1", "cell": {"a": 11.536, "b": 6.787, "c": 8.307}, "sites": [["Cu", "4a", 0.0088, 0.2041, 0], ["C", "4a", 0.002, 0.99, 0.3328], ["C", "4a", 0.138, 0.427, 0.532], ["C", "4a", 0.164, 0.56, 0.916], ["C", "4a", 0.237, 0.67, 0.408], ["C", "4a", 0.24, 0.312, 0.542], ["N", "4a", 0.004, 0.075, 0.212], ["N", "4a", 0.136, 0.603, 0.466], ["N", "4a", 0.16, 0.381, 0.983], ["N", "4a", 0.238, 0.131, 0.608], ["H", "4a", 0.0691, 0.3757, 0.5733], ["H", "4a", 0.0961, 0.6116, 0.8735], ["H", "4a", 0.1758, 0.0843, 0.6469], ["H", "4a", 0.1981, 0.0626, 0.1121], ["H", "4a", 0.2397, 0.7943, 0.3604]]}}, "values": {"formation_energy_eV_per_atom": 0.013, "energy_above_hull_meV_per_atom": 196, "cohesive_energy_eV_per_atom": 4.89, "band_gap_eV": 1.85, "gap_is_direct": false, "least_direct_gap_eV": 1.87, "density_g_per_cm3": 2.02, "volume_Å3_per_atom": 10.12, "magnetic_order": "none", "covalent_groups_of_non_metals_per_formula_unit": {"CN": 1, "C4H5N3": 1}, "dimensions_of_bonding": 3, "is_polar": true, "nearest_neighbours_Å": {"N–H": 1.01, "C–H": 1.08, "C–N": 1.17, "Cu–C": 1.86}, "neighbours": {"Cu": "1 C at 1.86 Å and 3 N (1 at 1.97, 1 at 2.03 and 1 at 2.05 Å) [CuCN₃ tetrahedron, angles 105 to 117°]", "C1": "1 N at 1.17 Å and 1 Cu at 1.86 Å (N–C–Cu 177°)", "C2, C3 and C4": "1 H at 1.08 to 1.09 Å, 1 N at 1.32 to 1.35 Å and 1 C at 1.38 to 1.41 Å (N–C–C 121 to 123°)", "C5": "2 N at 1.34 and 1.35 Å and 1 C at 1.41 Å", "N1": "1 C at 1.17 Å and 1 Cu at 1.97 Å (C–N–Cu 160°)", "N2 and N3": "2 C at 1.32 to 1.35 Å (117° apart) and 1 Cu at 2.03 to 2.05 Å", "N4": "2 H at 1.01 Å (120° apart) and 1 C at 1.34 Å", "H1, H2 and H5": "1 C at 1.08 to 1.09 Å", "H3 and H4": "1 N at 1.01 Å, facing 1 N at 2.20 to 2.21 Å (N–H···N 145 to 170°)"}, "lowest_mixture_of_other_formulas": [{"formula": "C3H6N6", "space_group": "P2_1/c", "share_of_atoms": 0.583, "formation_energy_eV_per_atom": -0.23}, {"formula": "C", "share_of_atoms": 0.217}, {"formula": "NH3", "space_group": "P2_13", "share_of_atoms": 0.133, "formation_energy_eV_per_atom": -0.365, "structure_is_from": "the Materials Project"}, {"formula": "Cu", "share_of_atoms": 0.067}], "energy_above_that_mixture_meV_per_atom": 196}, "measured": ["Measured at 298 K: a = 11.536 Å, b = 6.787 Å and c = 8.307 Å (Pagola et al., Acta Crystallographica C, 2008; COD 2016475). The relaxed volume is 6.6% smaller. In the measured cell, the relaxed fractional coordinates put every atom but H within 0.17 Å of its measured place, and every H within 0.30 Å. A measured place of H is often rough, above all where it was found with X-rays, which hardly see H and put it too near the atom that it is bonded to.", "Measured: volume 10.84 Å³/atom (298 K, diffraction)."], "notes_on_the_results": {"notes": ["DFT reaches this structure both by itself and after a learned potential has taken the relaxation's first steps. No distortion of lower symmetry was looked for, except any that an order of spins or orbitals brings, so the crystal may be unstable against one.", "Its volume ends 7% smaller than in the measured structure from which it began.", "The relaxed crystal is itself among the listed phases, and the Materials Project or the COD lists a sample in its space group.", "No moments survive from a start with parallel spins.", "The band gap is indirect, from a point near k = (0, 0, 0.33) to the zone-boundary point k = (0, 0.5, 0). The least direct gap lies at Γ. Here k is in the reciprocal axes of the conventional cell."]}, "run_times": {"relaxation_and_ground_state": ["The learned potential PET-MAD, first guess at the structure, which DFT may not use (60 atoms): 27 s on 4 vCPUs (AMD EPYC).", "r²SCAN+rVV10 single point, 3 runs (60 atoms): from 19 s (18 k-points, spin-polarised) to 25 s (72 k-points) on 16 vCPUs (AMD EPYC), summing to 66 s.", "r²SCAN+rVV10 relaxation, 2 runs (60 atoms): 32 s (12 k-points, 9 steps) and 41 s (18 k-points, 13 steps) on 16 vCPUs (AMD EPYC).", "r²SCAN+rVV10 single point with band energies, 2 runs (60 atoms, 18 k-points): 24 s (bands at 23 k-points) and 43 s (bands at 55 k-points) on 16 vCPUs (AMD EPYC).", "Together these used 57 vCPU-minutes."]}}